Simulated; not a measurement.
{"formula": "ErBi2O4Br", "space_group": "P4/mmm", "property": "Raman spectrum", "method": {"name": "harmonic modes at Γ, from force constants, Born charges and Raman tensors by perturbation theory in r²SCAN, with Placzek's formula for a powder's areas at 532 nm and 300 K, off resonance", "program": "Our DFT code, with our own scripts for the modes, their symmetries and their areas", "known_error": "In our tests on 40 insulators, half of 110 measured Raman lines were met within 1.4%, and nine in ten within 7%; the line of largest area was the one that is measured strongest in 8 of 10 crystals (whose spectra we took from memory), and no efficiency was set against a measured one."}, "notes": ["Strongest means of largest area. Widths aren't calculated, and a narrow line may stand taller.", "Only a few kinds of bond are examined in naming a mode's motion, so it may also stretch others.", "The vibrations are calculated without spin–orbit coupling, which can shift them with such heavy atoms.", "Our tests of these vibrations against measurement had no crystal with a partly filled 4f shell in the core.", "The remaining notes are on the crystal's structure and ground state.", "Er is calculated as trivalent, with its 4f electrons held in the core, so their moment and levels are left out. Its PAW file is pslibrary's, regenerated with an added f projector that was set by agreement with VASP.", "The gap in r²SCAN is typically 20 to 30% too narrow, by our tests.", "With spin–orbit coupling a gap in r²SCAN is usually too narrow, so it needn't be nearer the real one than the gap without.", "The ground state's values with spin–orbit coupling are our DFT code's without it, plus the changes that VASP finds in r²SCAN, since our DFT code can't add it with our PAW files that hold 4f electrons in the core."], "caution": "Some of these results are doubtful; see the notes after them.", "structure": {"cell": {"a": 3.858, "c": 9.241}, "sites": [["Er", "1a", 0, 0, 0], ["Bi", "2h", 0.5, 0.5, 0.2666], ["O", "4i", 0, 0.5, 0.1464], ["Br", "1b", 0, 0, 0.5]], "relaxed_in": "r²SCAN", "starting_structure": "a measured one from the Crystallography Open Database"}, "values": {"lines_allowed_by_symmetry": 6, "strongest_line_cm-1": 59, "strongest_line_percent_of_area": 34, "strongest_line_efficiency_1e-9_per_cm_per_sr": 310, "total_efficiency_1e-9_per_cm_per_sr": 920, "lines": [{"frequency_cm-1": 59, "symmetry": "Eg", "area_percent_of_strongest": 100, "kinetic_energy_and_motion": "Bi 96%"}, {"frequency_cm-1": 126, "symmetry": "A1g", "area_percent_of_strongest": 69, "kinetic_energy_and_motion": "Bi 96%"}, {"frequency_cm-1": 277, "symmetry": "Eg", "area_percent_of_strongest": 39, "kinetic_energy_and_motion": "O 96%; stretches Bi–O and Er–O"}, {"frequency_cm-1": 443, "symmetry": "B1g", "area_percent_of_strongest": 10, "kinetic_energy_and_motion": "O 100%; stretches Er–O and Bi–O"}, {"frequency_cm-1": 469, "symmetry": "Eg", "area_percent_of_strongest": 5, "kinetic_energy_and_motion": "O 100%; stretches Bi–O and Er–O"}, {"frequency_cm-1": 553, "symmetry": "A1g", "area_percent_of_strongest": 71, "kinetic_energy_and_motion": "O 96%; stretches Er–O and Bi–O"}], "optical_modes_by_where_symmetry_allows_them": {"Raman": "2A1g + B1g + 3Eg", "infrared": "3A2u + 4Eu", "neither Raman nor infrared": "B2u"}, "mean_electronic_permittivity": 5.34}, "ground_state": {"method": "r²SCAN", "program": "our DFT code", "energy_above_hull_meV_per_atom": 0, "magnetic_order_without_4f_moments": "none"}, "notes_on_the_results": {"notes": ["The line at 553 cm⁻¹ is 71% as strong as the strongest, so the calculation's error could make them change places.", "With a least direct gap of only 2.25 eV in r²SCAN, the Raman strengths are rough, and in our test a gap of 1.2 eV gave ZnO the wrong strongest line. They grow fast as a gap narrows, so any error in the gap shows in them, and a laser of 2.33 eV that is near the real gap, or above it, gives other strengths, by resonance.", "A separate calculation of its harmonic spectrum, by frozen waves, found no imaginary mode at its own wavevectors.", "The remaining notes are on the crystal's structure and ground state.", "The ground state's band edges weren't searched for again with spin–orbit coupling, so its gap with that may be too wide."]}, "run_times": {"this_property": ["Our DFT code, r²SCAN DFPT Γ-point phonons, permittivity and Born charges with their ground state (8 atoms, 100 k-points, 400-point k-mesh for the field's response in a reduced basis, 1,176-point k-mesh for the sum of the electric susceptibility): 68 s on 16 vCPUs (AMD EPYC).", "Our DFT code, r²SCAN DFPT Raman tensors and χ⁽²⁾ with their ground state (8 atoms, 108 k-points, 864-point k-mesh for the field's response in a reduced basis): 11 min on 16 vCPUs (Intel Xeon).", "Together these used 3.2 vCPU-hours."]}}